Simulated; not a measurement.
{"formula": "Er5Tl3", "space_group": "P6_3/mcm", "property": "plasma frequency and Fermi velocity", "method": {"name": "r²SCAN", "program": "Our DFT code and BoltzTraP2 26.3.1", "known_error": "In our tests on 28 metals, its plasma frequencies missed the measured ones by 13% in the median and were mostly too high, most of all in the magnets Fe and FeSn, at 1.7 and 2.6 times the measured."}, "notes": ["BoltzTraP2 interpolated the bands from 297 irreducible k-points. The sums over the Fermi surface are at 300 K, without spin–orbit coupling. The plasma frequency is Drude's, unscreened. All electrons are taken to have one mean free path λ, which isn't calculated. Correlations that make electrons heavier are left out.", "The remaining notes are on the crystal's structure and ground state.", "Er is calculated as trivalent, with its 4f electrons held in the core, so their moment and levels are left out. Its PAW file is pslibrary's, regenerated with an added f projector that was set by agreement with VASP.", "The ground state's values with spin–orbit coupling are our DFT code's without it, plus the changes that VASP finds in r²SCAN, since our DFT code can't add it with our PAW files that hold 4f electrons in the core."], "values": {"plasma_frequency_eV": 1.81, "rms_fermi_velocity_1e5_m_per_s": 1.9, "resistivity_times_mean_free_path_1e-16_ohm_m2": 32.9, "lowest_plasma_frequency_eV": 1.75, "highest_plasma_frequency_eV": 1.94, "resistivity_times_mean_free_path_along_best_axis_1e-16_ohm_m2": 29.6, "resistivity_times_mean_free_path_along_worst_axis_1e-16_ohm_m2": 34.9}, "structure": {"cell": {"a": 8.875, "c": 6.553}, "sites": [["Er", "4d", "1/3", "2/3", 0], ["Er", "6g", 0.2365, 0, 0.25], ["Tl", "6g", 0.5981, 0, 0.25]], "relaxed_in": "r²SCAN", "starting_structure": "a calculated one from the Materials Project"}, "ground_state": {"method": "r²SCAN", "program": "our DFT code", "energy_above_hull_meV_per_atom": 6, "magnetic_order_without_4f_moments": "none"}, "notes_on_the_results": {"notes": ["The plasma frequency is 1.75 eV in the ab plane and 1.94 along c, with a root mean square of 1.81. On their own k-mesh, these sums have 0.97 states per eV and atom at the Fermi level.", "The resistivity times λ is 34.9 × 10⁻¹⁶ Ω m² in the ab plane and 29.6 along c, with a harmonic mean of 32.9.", "The remaining notes are on the crystal's structure and ground state.", "An estimate puts this formula's other structure higher. It rests on a stored DFT result in our DFT code's r²SCAN+rVV10, shifted by a fit to the scale of our DFT code's r²SCAN. Only the shift depends on a structure that a learned potential relaxed."]}, "run_times": {"this_property": ["Our DFT code, r²SCAN single point with band energies, 7 runs (16 atoms, 150 k-points): from 14 s (bands at 24 k-points) to 41 s (bands at 320 k-points) on 16 vCPUs (AMD EPYC), summing to 3.2 min.", "BoltzTraP2, band interpolation and Boltzmann transport, 4 runs (16 atoms, 10 bands): from 3 s (24 irreducible k-points) to 4 s (297 irreducible k-points) on 4 vCPUs (AMD EPYC), summing to 13 s.", "Together these used 52 vCPU-minutes."]}}